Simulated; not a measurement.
{"formula": "CaRuO4", "space_group": "P-1", "property": "lattice thermal conductivity", "of": {"temperature_K": 600}, "method": {"name": "the phonons' Boltzmann equation with three-phonon, four-phonon and isotope scattering but none by spins, and wave-like tunnelling between branches, on forces from r²SCAN", "program": "The DFT code, phono3py 4.13 and FourPhonon 1.3, with our own scripts for the force constants", "known_error": "In our test of r²SCAN near 300 K on 7 crystals with such strongly damped phonons, it was typically a factor of 1.4 from the measured value, and mostly too low. None of those was a metal or a magnet, or held hydrogen."}, "notes": ["The crystal is taken as perfectly ordered, and any mixing of its elements on one kind of site, as in a solid solution, would usually lower the conductivity, and greatly if their masses differ widely.", "The conductivity is a mean over directions, for the perfect lattice as it is at 0 K, whether or not that survives to this temperature.", "The force constants were fitted to the forces in 70 randomly displaced supercells, with Born charges found by perturbation theory with PBEsol+U, on the crystal as relaxed in that, with a U of 3.5 eV on Ru.", "The forces are those of the antiferromagnetic state that was calculated, at 0 K. Heat that the spins carry is left out, and so is their scattering of phonons. That scattering would lower the lattice's part, above all where the spins are disordered. In our test at 300 K, MnF₂, MnO and MnTe, and NiO and Fe₂O₃ with a U, came out at 0.7 to 1.4 times their measured conductivities, but Cr₂O₃ at 3.4 times.", "The strongest bonds set the cubic forces' share, which says little of a loosely held atom.", "The carriers' medians are weighted by the heat that each mode carries, and that of the free path needn't be the product of the other two. These medians follow whichever modes still carry the heat, so more scattering can raise them.", "Branches are counted from the lowest at each wavevector.", "The phonons' mesh has 693 wavevectors, and a listed mode's share of the heat is that of all its equivalent wavevectors together. The modes nearest Γ also stand for the longer waves that the mesh misses, so their shares, and those of the lowest frequencies, depend on the mesh.", "Tunnelling between branches is in the conductivity, and is left out of the shares of the heat and of the medians.", "The grains' walls are taken to scatter every phonon. The values by axis within one grain have the bulk crystal's tunnelling.", "An element's sites are numbered in the order in which the structure lists them.", "The heat capacity and the diffusivity too are the vibrations' alone.", "Wavevectors q are in the reciprocal axes of the conventional cell.", "The remaining notes are on the crystal's structure and ground state.", "r²SCAN can choose the wrong magnetic order, or give one to a crystal that really has none."], "caution": "Some of these results are doubtful; see the notes after them.", "structure": {"cell": {"a": 5.057, "b": 5.333, "c": 6.475, "alpha": 111.15, "beta": 107, "gamma": 93.1}, "sites": [["Ca", "2i", 0.1125, 0.352, 0.2359], ["Ru", "2i", 0.3864, 0.1353, 0.7136], ["O", "2i", 0.1267, 0.3006, 0.5902], ["O", "2i", 0.2209, 0.058, 0.9002], ["O", "2i", 0.2961, 0.6467, 0.0876], ["O", "2i", 0.452, 0.7981, 0.5565]], "relaxed_in": "r²SCAN", "starting_structure": "a calculated one from the Alexandria database"}, "values": {"conductivity_W_per_m_K": 1.8, "conductivity_by_axis_W_per_m_K": {"a": 1.9, "b": 1.7, "c": 2.1}, "principal_conductivities_W_per_m_K": [1.4, 1.6, 2.4], "isotopically_pure_conductivity_W_per_m_K": 1.8, "conductivity_in_100_nm_grains_W_per_m_K": 1.7, "conductivity_by_axis_within_one_100_nm_grain_W_per_m_K": {"a": 1.8, "b": 1.5, "c": 1.9}, "frequency_below_which_heat_is_carried_in_100_nm_grains_cm-1": {"50%": 75, "90%": 298}, "percent_of_heat_by_the_lowest_three_branches_in_100_nm_grains": 67, "lattice_thermal_diffusivity_mm2_per_s": 0.6, "isochoric_heat_capacity_MJ_per_m3_K": 2.99, "heat_carriers": {"median_free_path_nm": 5.1, "median_speed_km_per_s": 2.7, "median_lifetime_ps": 1.7, "percent_of_heat_capacity_that_carries_half_the_heat": 1.2}, "frequency_below_which_heat_is_carried_cm-1": {"50%": 70, "90%": 273}, "percent_of_heat_by_frequency_cm-1": {"0 to 100": 68, "100 to 200": 16, "200 to 300": 7, "300 to 400": 3, "400 to 500": 0, "500 to 600": 0, "600 to 700": 1, "700 to 800": 4, "over 800": 1}, "percent_of_heat_by_branch": {"1": 21, "2": 26, "3": 22, "4": 3, "5": 2, "6": 2, "7 to 36": 23}, "modes_that_carry_the_most_heat": [{"branch": 3, "at": "q = (0, 1/9, −1/7)", "equivalent_wavevectors": 2, "frequency_cm-1": 51, "speed_km_per_s": 5.6, "lifetime_ps": 6.6, "percent_of_heat": 2.5}, {"branch": 3, "at": "q = (1/11, 0, 0)", "equivalent_wavevectors": 2, "frequency_cm-1": 34, "speed_km_per_s": 5.5, "lifetime_ps": 6.1, "percent_of_heat": 1.8}, {"branch": 2, "at": "q = (0, 1/9, 0)", "equivalent_wavevectors": 2, "frequency_cm-1": 27, "speed_km_per_s": 3.9, "lifetime_ps": 9.6, "percent_of_heat": 1.7}, {"branch": 3, "at": "q = (0, 0, 1/7)", "equivalent_wavevectors": 2, "frequency_cm-1": 45, "speed_km_per_s": 5.3, "lifetime_ps": 5.2, "percent_of_heat": 1.7}, {"branch": 3, "at": "q = (0, 1/9, 0)", "equivalent_wavevectors": 2, "frequency_cm-1": 39, "speed_km_per_s": 5.2, "lifetime_ps": 5.0, "percent_of_heat": 1.6}, {"branch": 1, "at": "q = (1/11, 0, −1/7)", "equivalent_wavevectors": 2, "frequency_cm-1": 25, "speed_km_per_s": 3.1, "lifetime_ps": 14, "percent_of_heat": 1.5}, {"branch": 2, "at": "q = (1/11, 0, −1/7)", "equivalent_wavevectors": 2, "frequency_cm-1": 29, "speed_km_per_s": 3.8, "lifetime_ps": 9.1, "percent_of_heat": 1.5}, {"branch": 2, "at": "q = (1/11, 0, 0)", "equivalent_wavevectors": 2, "frequency_cm-1": 21, "speed_km_per_s": 3.6, "lifetime_ps": 11, "percent_of_heat": 1.3}], "heat_capacity_weighted_anharmonic_linewidth_percent_of_frequency": 6.2, "cubic_forces_at_classical_thermal_displacements_percent_of_harmonic": 23, "four_phonon_percent_of_heat_carrying_phonons_scattering": 12, "tunnelling_percent_of_conductivity": 30}, "ground_state": {"method": "r²SCAN", "program": "dft", "energy_above_hull_meV_per_atom": 14, "magnetic_order": "antiferromagnetic"}, "notes_on_the_results": {"notes": ["The direction of the lowest principal value lies 32° from the normal to b and c.", "The conductivity would be 12% higher without four-phonon scattering, and unchanged in the relaxation-time approximation.", "Our own correction for the longest sound waves, which phono3py's mesh samples poorly, gives 9% of the conductivity.", "Tunnelling isn't calculated again for the mean values without four-phonon scattering, with one isotope of each element and in grains, but is held at 0.54 W/(m K).", "By the fitted force constants, the lowest optical mode at Γ is 119 cm⁻¹, with 60% of its kinetic energy on Ru, 27% on O (12% on O1) and 13% on Ca; and the lowest mode of the waves that double the cell, at q = (0, 0, 1/2), is 62 cm⁻¹, with 50% of its kinetic energy on Ru, 25% on Ca and 24% on O (11% on O3).", "At 600 K its phonons are strongly damped. Heat then also shifts their frequencies, which is left out, and can change the value by a third or more.", "A separate calculation of its harmonic spectrum, by frozen waves, found no imaginary mode at its own wavevectors.", "The remaining notes are on the crystal's structure and ground state.", "The crystal's relaxation began in space group I4_1/a with 12 atoms in the primitive cell, and didn't keep that symmetry.", "Another structure of this formula, one from OQMD in space group Pbcn, lies 10 meV per atom below the crystal.", "Without a U, the gap in r²SCAN of a compound with moments on an open d shell can be several times too narrow.", "The ground state leaves out spin–orbit coupling, which is strong on Ru, and can change or remove the moments, and with them the order and any gap."]}, "run_times": {"this_property": ["Drawing of randomly displaced supercells: 2 s on 4 vCPUs (AMD EPYC).", "r²SCAN single point, 74 runs (spin-polarised): from 21 s (72 atoms, 6 k-points) to 1.9 min (120 atoms, 12 k-points) on 16 vCPUs (AMD EPYC), summing to 70 min.", "PBEsol+U single point, 4 runs (24 atoms, spin-polarised): from 8 s (18 k-points, light settings) to 21 s (32 k-points) on 4 vCPUs (AMD EPYC), summing to 53 s.", "PBEsol+U single point, 2 runs (24 atoms, spin-polarised): 20 s (144 k-points) and 27 s (140 k-points) on 16 vCPUs (AMD EPYC).", "PBEsol+U search for the lowest filling of the orbitals, 2 runs (24 atoms, 12 k-points, spin-polarised, light settings): 5 to 7 s each on 4 vCPUs (AMD EPYC).", "PBEsol+U relaxation (24 atoms, 80 k-points, spin-polarised, 6 steps): 33 s on 16 vCPUs (AMD EPYC).", "PBEsol+U single point with band energies, 2 runs (24 atoms, 140 k-points, spin-polarised): 26 s (bands at 38 k-points) and 54 s (bands at 236 k-points) on 16 vCPUs (AMD EPYC).", "PBEsol+U DFPT permittivity and Born charges with their ground state (24 atoms, 90 k-points, 144-point k-mesh for the field's response in a reduced basis, spin-polarised): 8.6 min on 16 vCPUs (AMD EPYC).", "phono3py and FourPhonon, phonon Boltzmann transport with three-phonon scattering and randomly sampled four-phonon processes, after a fit of force constants to given forces (12 atoms, 693 three-phonon q-points): 9.0 min on 16 vCPUs (AMD EPYC).", "Together these used 24 vCPU-hours."]}}